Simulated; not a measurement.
{"formula": "Cs2TcF6", "space_group": "P-3m1", "property": "surface energy and band edges", "of": {"face": "(1 0 -1 0)", "termination": "Cs, with F at 0.18 Å beneath it as cut"}, "method": {"name": "r²SCAN on a slab, with HSE06 for the band edges that are marked so", "program": "dft", "known_error": "Magnets with a gap are untested, and on ten faces of other crystals ionisation energies were on average 0.8 eV too low in r²SCAN and 0.4 eV off in HSE06, and up to 1.7 and 1.1 too low."}, "notes": ["The slab was started in the crystal's magnetic order, and no other was tried at the face.", "The band edges are the crystal's own, and leave out the face's states in the gap.", "The moments are sizes, for each element's outermost atoms, however deep those lie. Each is within a sphere whose radius is about 0.4 of its atom's shortest bond, so a change in that bond at the face changes the value by that alone.", "The cut breaks 25.6 Cs–F (3.14 to 3.24 Å) bonds per nm², for the two new faces together.", "The slab's atoms weren't shaken in DFT, so any distortion that orders the orbitals at the face may have been missed. In our tests with a U on six faces whose ions have a choice of orbitals, shaking lowered two surface energies, by 12 and 23%.", "The slab is bare and stoichiometric. A learned potential (PET-OMat) chose its cut and starting positions, from which r²SCAN relaxed it, with its middle held. A reconstruction may have been missed.", "The remaining notes are on the crystal's structure and ground state.", "r²SCAN can choose the wrong magnetic order, or give one to a crystal that really has none."], "caution": "The crystal's structure or ground state is in some doubt; see the notes after the results.", "values": {"surface_energy_J_per_m2": 0.21, "ionisation_energy_eV": 4.95, "electron_affinity_eV": 2.08, "ionisation_energy_hse06_eV": 6.16, "electron_affinity_hse06_eV": 1.67, "gap_at_face_eV": 2.76, "filled_surface_states_above_valence_top_eV": 0.11, "tensile_surface_stress_averaged_over_directions_N_per_m": 0.3, "outer_atoms_move_out_from_slab_middle_A": {"Cs": -0.16}, "moment_within_spheres_of_topmost_atoms_μB": {"Tc": 1.71}, "their_moment_within_spheres_in_the_crystal_μB": {"Tc": 1.73}}, "structure": {"cell": {"a": 6.264, "c": 4.984}, "sites": [["Cs", "2d", "1/3", "2/3", 0.2972], ["Tc", "1a", 0, 0, 0], ["F", "6i", 0.1496, 0.8504, 0.7842]], "relaxed_in": "r²SCAN", "starting_structure": "a measured one from the Crystallography Open Database", "slab": {"atoms": 54, "thickness_A": 16.3, "surface_cell": {"a": 8.01, "b": 8.01, "gamma": 77.0}}}, "ground_state": {"method": "r²SCAN", "program": "dft", "energy_above_hull_meV_per_atom": 0, "magnetic_order": "antiferromagnetic"}, "notes_on_the_results": {"notes": ["The remaining notes are on the crystal's structure and ground state.", "An estimate puts this formula's other structure higher. It rests on a stored DFT result in the DFT code's r²SCAN.", "Without a U, the gap in r²SCAN of a compound with moments on an open d shell can be several times too narrow."]}, "run_times": {"this_property": ["The learned potential PET-OMat, first guess at the structure, which DFT may not use (18 atoms): 12 s on 4 vCPUs (AMD EPYC).", "The learned potential PET-OMat, screening and relaxations of candidate slabs, 4 runs: from 59 s (at most 96 atoms, 1 face) to 9.3 min (at most 96 atoms, 10 faces) on 16 vCPUs (AMD EPYC), summing to 15 min.", "r²SCAN relaxation in a fixed cell, 6 runs (spin-polarised, cell with vacuum): from 23 s (36 atoms, 4 k-points, 4 steps) to 58 s (54 atoms, 9 k-points, 4 steps) on 16 vCPUs (AMD EPYC), summing to 3.9 min.", "r²SCAN single point, 10 runs (spin-polarised): from 8 s (18 atoms, 45 k-points) to 64 s (90 atoms, 8 k-points, cell with vacuum) on 16 vCPUs (AMD EPYC), summing to 5.1 min.", "r²SCAN single point, 2 runs (spin-polarised): 27 s (18 atoms, 40 k-points) and 46 s (36 atoms, 4 k-points, cell with vacuum) on 4 vCPUs (AMD EPYC).", "r²SCAN single point with band energies, 3 runs (spin-polarised, cell with vacuum): from 88 s (54 atoms, 9 k-points, bands at 20 k-points) to 2.3 min (90 atoms, 8 k-points, bands at 14 k-points) on 16 vCPUs (AMD EPYC), summing to 5.4 min.", "r²SCAN single point with band energies (18 atoms, 30 k-points, bands at 1 k-point, spin-polarised): 19 s on 4 vCPUs (AMD EPYC).", "HSE06 single point with band energies (18 atoms, 30 k-points, bands at 4 k-points, spin-polarised): 53 s on 16 vCPUs (AMD EPYC).", "HSE06 single point, 3 runs (4 k-points, spin-polarised, cell with vacuum): from 67 s (36 atoms) to 2.7 min (54 atoms) on 16 vCPUs (AMD EPYC), summing to 5.1 min.", "Together these used 9.5 vCPU-hours.", "These runs were for 3 cuts of its faces together."]}}